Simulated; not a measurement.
{"formula": "V6MoCr5", "space_group": "Cmmm", "property": "magnetic ground state among collinear orders", "method": {"name": "r²SCAN", "program": "dft", "known_error": "On metals of V to Ni other than oxides and halides in our tests, it told rightly whether a magnet has a net moment or is an antiferromagnet in 82 of 96, made strong magnets' net moments 14% too large on average, and gave moments to 13 of 22 that have no magnetic order. Its competing phases and elements may have used any of our builds. Put on one zero, their energies agreed within 0.13 meV per atom in nine of ten, but about one magnetic run in fifty ended in another state."}, "notes": ["The moments are spins alone, and a site's is that within a sphere whose radius is about 0.4 of its atom's shortest bond.", "A label such as V1 counts that element's sites, in the structure's order.", "Moments that are too large can reverse the polarisation's sign, as they do in iron.", "r²SCAN puts the magnetic metals Cr, Fe and Co too low in energy beside many of their compounds, so one that has been made can seem unstable, most of all where that element is among its competing phases.", "In our tests r²SCAN made most magnetic metals' net moments too large, a few by over half. A weak moment can be several times too large, and even a large one may not be real."], "caution": "Some of these results are doubtful; see the notes after them.", "structure": {"cell": {"a": 4.188, "b": 12.595, "c": 5.929}, "sites": [["V", "4k", 0, 0, 0.2543], ["V", "8n", 0, 0.3321, 0.2529], ["Mo", "2b", 0.5, 0, 0], ["Cr", "2c", 0.5, 0, 0.5], ["Cr", "4i", 0, 0.1702, 0], ["Cr", "4j", 0, 0.167, 0.5]], "relaxed_in": "r²SCAN", "starting_structure": "a calculated one from the Alexandria database"}, "values": {"magnetic_order": "ferrimagnetic", "kind_of_order_is_decided_in_this_method": true, "net_moment_μB_per_formula_unit": 3.48, "magnetisation_T": 0.26, "site_moments_μB": {"V1": -0.79, "V2": -0.91, "Mo": 0.4, "Cr1": 1.59, "Cr2": 1.79, "Cr3": 1.62}, "spin_polarisation_at_fermi_level_percent": -38, "list_of_orders": [{"order": "the ground state's order (spins opposed in all of the Cr2–V2 pairs at 2.53 Å, all of the Cr1–V1 pairs at 2.55 Å and none of the Cr2–Cr3 pairs at 2.96 Å)", "energy_meV_per_magnetic_atom": 0}, {"order": "spins opposed in none of the Cr2–V2 pairs at 2.53 Å, all of the Cr1–V1 pairs at 2.55 Å and none of the Cr2–Cr3 pairs at 2.96 Å (0.4 to 0.8 μB on V and 1.1 to 1.5 μB on Cr)", "energy_meV_per_magnetic_atom": 20}, {"order": "spins opposed in all of the Cr2–Cr3 pairs at 2.96 Å (0.1 μB on V and 0.6 to 0.9 μB on Cr)", "energy_meV_per_magnetic_atom": 31}]}, "ground_state": {"method": "r²SCAN", "program": "dft", "energy_above_hull_meV_per_atom": 56}, "notes_on_the_results": {"notes": ["By their coarse meshes of k-points, the list's energies can be several meV off.", "The polarisation is averaged over about 0.1 eV, and is negative since it favours the minority spin.", "Spins are opposed in all of the Cr2–V2 pairs at 2.53 Å and in all of the Cr1–V1 pairs at 2.55 Å.", "This is the lowest state found from 94 collinear starts. The list's distances and energies, per V or Cr atom, are from rougher runs with fewer k-points, on the structure relaxed from parallel spins. Some spins of a parallel start turned over by themselves, so there is no relaxed parallel state to compare with. The list leaves out the state without moments, which lies at +36."]}}